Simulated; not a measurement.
{"formula": "CaTi2IrO8", "space_group": "Cmmm", "property": "relaxed structure and formation energy", "method": {"name": "r²SCAN", "program": "dft", "known_error": "On oxides and halides in our tests, it missed measured formation enthalpies by 0.07 eV per atom and volumes by 1% on average. Its competing phases and elements may have used any of our builds. Put on one zero, their energies agreed within 0.13 meV per atom in nine of ten, but about one magnetic run in fifty ended in another state."}, "notes": ["A learned potential took the relaxation's first steps, and DFT finished it. No distortion of lower symmetry was looked for, except any that an order of spins or orbitals brings, so the crystal may be unstable against one.", "The values with spin–orbit coupling rest on a further run, with no atom moved and the spins started along c. All the others leave it out.", "The hull is built from a list of measured and predicted phases of these elements, in the same method. Most of those were relaxed by a learned potential and then loosely by DFT, which in a few left the potential's cell as it was.", "In our tests the cohesive energies of 22 transition metals missed by 0.4 eV per atom on average, and a compound carries its elements' errors in proportion.", "A label such as O1 counts that element's sites, in the structure's order.", "Our list of phases has no other structure of this formula, so none was compared.", "Its gap is called direct or indirect in the zone of the magnetic cell, which is twice as large as the crystal's primitive cell and folds its bands.", "Its two gaps alone don't show whether spin–orbit coupling has inverted the bands.", "The magnetic orders were compared without spin–orbit coupling, which is strong on Ir, and can change which is lowest.", "r²SCAN can choose the wrong magnetic order, or give one to a crystal that really has none."], "caution": "Some of these results are doubtful; see the notes after them.", "structure": {"cell": {"a": 6.522, "b": 6.732, "c": 6.237}, "sites": [["Ca", "2a", 0, 0, 0], ["Ti", "4l", 0, 0.5, 0.2387], ["Ir", "2d", 0, 0, 0.5], ["O", "4i", 0, 0.3254, 0], ["O", "4j", 0, 0.2896, 0.5], ["O", "8o", 0.2107, 0, 0.2874]], "relaxed_in": "r²SCAN", "before_relaxation": {"source": "a calculated one from the Alexandria database", "space_group": "Cmmm", "cell": {"a": 6.577, "b": 6.822, "c": 6.323}, "sites": [["Ca", "2a", 0, 0, 0], ["Ti", "4l", 0, 0.5, 0.2351], ["Ir", "2d", 0, 0, 0.5], ["O", "4i", 0, 0.3248, 0], ["O", "4j", 0, 0.2842, 0.5], ["O", "8o", 0.2149, 0, 0.2875]]}}, "values": {"formation_energy_eV_per_atom": -2.407, "energy_above_hull_meV_per_atom": 105, "cohesive_energy_eV_per_atom": 5.85, "band_gap_eV": 0.17, "gap_is_direct": false, "least_direct_gap_eV": 0.23, "density_g_per_cm3": 5.53, "volume_Å3_per_atom": 11.41, "magnetic_order": "antiferromagnetic", "kind_of_order_is_decided_in_this_method": true, "net_moment_μB_per_formula_unit": 0.0, "formation_energy_with_spin_orbit_eV_per_atom": -2.417, "band_gap_with_spin_orbit_eV": 0.11, "dimensions_of_bonding": 3, "is_polar": false, "nearest_neighbours_Å": {"Ti–O": 1.9, "Ir–O": 1.91, "Ca–O": 2.19}, "neighbours": {"Ca": "6 O (2 at 2.19 and 4 at 2.26 Å) [CaO₆ octahedron, angles 75 to 105°]", "Ti": "6 O (2 at 1.90, 2 at 1.91 and 2 at 2.16 Å) [TiO₆ octahedron, uneven bonds, angles 77 to 101°]", "Ir": "6 O (4 at 1.91 and 2 at 1.95 Å) [IrO₆ octahedron]", "O1": "2 Ti at 1.90 Å (103° apart) and 1 Ca at 2.19 Å", "O2": "1 Ir at 1.95 Å and 2 Ti at 2.16 Å", "O3": "1 Ir at 1.91 Å, 1 Ti at 1.91 Å (Ir–O–Ti 145°) and 1 Ca at 2.26 Å"}, "shortest_distances_of_other_pairs_Å": {"Ti–Ti": 2.98, "Ca–Ir": 3.12, "Ca–Ti": 3.58, "Ti–Ir": 3.65}, "lowest_mixture_of_other_formulas": [{"formula": "CaTi2O5", "space_group": "Pbam", "share_of_atoms": 0.667, "formation_energy_eV_per_atom": -3.408, "structure_is_by_analogy": true}, {"formula": "IrO2", "space_group": "P4_2/mnm", "share_of_atoms": 0.25, "formation_energy_eV_per_atom": -0.949, "structure_is_from": "the Materials Project"}, {"formula": "O2", "space_group": "C2/m", "share_of_atoms": 0.083, "formation_energy_eV_per_atom": -0.028, "structure_is_from": "the Materials Project"}], "energy_above_that_mixture_meV_per_atom": 105}, "notes_on_the_results": {"notes": ["Through its 6 O, Ca shares edges with 2 Ir, and corners with 8 Ti. Through its 6 O, Ti shares edges with 2 Ti, and corners with 4 Ca and 4 Ir. Through its 6 O, Ir shares edges with 2 Ca, and corners with 8 Ti.", "The formation energy is relative to fcc Ca, ω-Ti (lower in r²SCAN than its usual form), fcc Ir and O₂ molecules.", "Without a U, the gap in r²SCAN of a compound with moments on an open d shell can be several times too narrow."]}, "run_times": {"relaxation_and_ground_state": ["The learned potential PET-MAD, first guess at the structure, which DFT may not use (12 atoms): 17 s on 4 vCPUs (AMD EPYC).", "r²SCAN single point, 8 runs (12 atoms): from 8 s (192 k-points, light settings) to 25 s (192 k-points, spin-polarised, light settings) on 4 vCPUs (AMD EPYC), summing to 2.2 min.", "r²SCAN single point, 11 runs (spin-polarised): from 11 s (24 atoms, 96 k-points, light settings) to 26 s (24 atoms, 384 k-points) on 16 vCPUs (AMD EPYC), summing to 2.9 min.", "r²SCAN relaxation, 4 runs (spin-polarised): from 21 s (12 atoms, 256 k-points, 7 steps) to 37 s (24 atoms, 128 k-points, 9 steps) on 16 vCPUs (AMD EPYC), summing to 2.0 min.", "r²SCAN single point with band energies, 3 runs (24 atoms, spin-polarised): from 13 s (48 k-points, bands at 11 k-points) to 40 s (384 k-points, bands at 95 k-points) on 16 vCPUs (AMD EPYC), summing to 86 s.", "r²SCAN+SOC single point with band energies, 2 runs (24 atoms, 48 k-points): 30 s (bands at 11 k-points) and 33 s (with a search for the band edges over many further k-points) on 16 vCPUs (AMD EPYC).", "Together these used 2.1 vCPU-hours."]}}